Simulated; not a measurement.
{"material": "Ir(111) on La₂SiO₅(−101) (X1 oxyorthosilicate structure)", "family": "metal films on oxides and halides", "design": {"metal": "Ir(111)", "substrate": "La2SiO5(-101)"}, "interface": "Ir(111) on La₂SiO₅(−101) (X1 oxyorthosilicate structure)", "metal_structure": "fcc", "model": "A clean film on a clean face, at 0 K. It is strained to a common cell with at least six of its atoms to a layer, and never to a smaller one or a multiple of that, even where the two lattices match, so it usually meets the face at many different sites. The work of adhesion is the work to part them, or twice the metal's surface energy if that is less. The contact angle follows from it by the Young–Dupré equation.", "method": "r²SCAN+rVV10 with PAW at 450 eV, in the DFT code. The learned potential PET-MAD searched for the face's reconstruction and the film's placing, and DFT relaxed the lowest that it found, with the ceramic's lower half held and the film's outer layers rigid. There is no dipole correction. Each material's crystal and surface energy, and an insulator's band edges, were calculated once beforehand, and aren't among this design's timed runs.", "check_against_measurements": {"summary": "The work of adhesion was compared with published wetting, mostly read at second hand (Harding 1970, Ogino 1973, Li 1992, Gladkikh 2015, and others). Nearly all is of liquid drops, whose works were divided by 0.78, the median ratio of the liquids' measured tensions to the calculated surface energies. On 46 pairs, changes were 0.73 J/m² off, against 0.84 for predicting none, but changes of substrate alone were no better than predicting none, and Fe, Co and Ni on silica came out about 1 J/m² too low. So the least change is supported only for a change of metal. A single contact angle, fitted to all pairs, does better, at 0.60. Pairs that reacted in the laboratory were left out, though some are allowed here, such as Ti on MgO. The angle was not scored, and the height and the barrier are unchecked. Three pairs that were found later, on Y₂O₃ and BaTiO₃, were missed by 0.4 to 0.6 J/m², and leave those figures nearly as they are. Only 16 of the listed crystals were compared, so the rest are unchecked, as are films of Sb, Bi and compounds.", "properties": {"work of adhesion": {"bar": "missed, with an error in a change of 0.73 J/m² where at most 0.45 was allowed, and 73% of signs right where 80% were needed", "least_change_taken_as_resolved": "0.8 J/m²"}}, "failed": {"a work of adhesion's change between two substrates": "an error in a change of 0.68 J/m², against a bar of 0.45 and 0.60 for predicting no change"}}, "work_of_adhesion_J_per_m2": 1.27, "work_to_part_J_per_m2": 1.27, "work_to_part_before_sides_relax_J_per_m2": 1.5, "work_to_part_by_PET_MAD_J_per_m2": 0.8, "given_back_as_sides_relax_J_per_m2": {"film": 0.06, "ceramic": 0.18}, "contact_angle_degrees": 124, "metal_surface_energy_J_per_m2": 2.91, "ceramic_surface_energy_mean_of_both_faces_J_per_m2": 0.92, "first_layer_above_highest_ceramic_atom_angstrom": 2.08, "first_layer_to_nearest_ceramic_atom": {"Ir–O": {"least_angstrom": 2.06, "mean_angstrom": 2.93, "film_atoms": 11, "film_atoms_near_the_least": 3, "near_means_within_angstrom": 0.35}, "Ir–La": {"least_angstrom": 3.02, "mean_angstrom": 3.53, "film_atoms": 11, "film_atoms_near_the_least": 2, "near_means_within_angstrom": 0.35}, "Ir–Si": {"least_angstrom": 3.29, "mean_angstrom": 4.02, "film_atoms": 11, "film_atoms_near_the_least": 4, "near_means_within_angstrom": 0.35}}, "in_the_top_angstrom_of_a_cell_of_the_bare_face": "5 O and 2 La", "area_angstrom2": 72.4, "film_principal_strains": [0.0534, -0.0182], "angle_as_laid_between_film_shortest_in_plane_bond_and_face_shortest_repeat_degrees": 18.0, "k_mesh": [4, 3, 1], "electron_barrier_with_HSE06_edges_eV": 3.51, "ceramic_HSE06_gap_on_its_mesh_eV": 6.28, "barrier_range_over_the_middle_atoms_eV": 0.35, "barrier_definition": "The bulk's HSE06 conduction edge, lined up on the electrostatic potential at the slab's middle atoms, less the slab's r²SCAN+rVV10 Fermi level. The range is the span of those atoms' line-ups. That span is between single sites of a thin, relaxed slab, and isn't the mean's error. In 173 test designs the innermost atoms alone moved the mean by at most about 0.25 eV.", "bulk_HSE06_and_r2SCAN_edges_seconds_on_16_CPUs": 377, "crystals": ["La₂SiO₅ is indexed in P21/c, with a = 9.288 Å, b = 7.463 Å, c = 7.031 Å, β = 108.5°, as DFT relaxed it. It started from the Materials Project's entry mp-5152, which PET-MAD relaxed first."], "structure_relaxed_by_PET_MAD": {"cell_angstrom": [[0.0, 7.463, 0.0], [-9.705, 0.0, 0.0], [0.0, 0.0, 31.356]], "elements": ["O", "O", "O", "O", "O", "La", "La", "Si", "Si", "La", "La", "O", "O", "O", "O", "O", "O", "O", "O", "O", "O", "La", "La", "Si", "Si", "La", "La", "O", "O", "O", "O", "O", "O", "O", "O", "O", "O", "La", "La", "Si", "Si", "La", "La", "O", "O", "O", "O", "O", "O", "O", "O", "O", "O", "La", "La", "Si", "Si", "La", "La", "O", "O", "O", "O", "O", "Ir", "Ir", "Ir", "Ir", "Ir", "Ir", "Ir", "Ir", "Ir", "Ir", "Ir", "Ir", "Ir", "Ir", "Ir", "Ir", "Ir", "Ir", "Ir", "Ir", "Ir", "Ir", "Ir", "Ir", "Ir", "Ir", "Ir", "Ir", "Ir", "Ir", "Ir", "Ir", "Ir", "Ir", "Ir", "Ir", "Ir", "Ir", "Ir", "Ir", "Ir", "Ir", "Ir", "Ir"], "positions_angstrom": [[-1.15, 0.616, 5.5], [-4.599, 3.894, 5.762], [-7.136, 2.738, 5.928], [-2.465, 5.598, 6.047], [-7.154, 6.542, 6.165], [-2.511, 2.685, 6.361], [-8.574, 0.905, 6.425], [-1.699, 6.926, 6.542], [-5.698, 3.066, 6.633], [-8.412, 4.7, 6.858], [-4.842, 6.151, 6.825], [-0.263, 2.878, 7.126], [-4.922, 1.775, 7.206], [-0.341, 6.518, 7.402], [-2.771, 0.322, 7.454], [-6.142, 4.211, 7.765], [-2.663, 3.203, 8.635], [-6.057, 7.144, 8.937], [-8.469, 0.986, 8.927], [-3.936, 5.603, 9.116], [-8.627, 4.664, 9.195], [-3.975, 1.092, 9.443], [-0.358, 2.798, 9.576], [-3.194, 4.318, 9.734], [-7.126, 0.577, 9.789], [-0.274, 6.537, 9.946], [-6.35, 4.889, 10.086], [-1.666, 0.945, 10.34], [-6.379, 1.868, 10.385], [-1.83, 4.703, 10.556], [-4.241, 3.455, 10.637], [-7.688, 6.955, 10.896], [-4.102, 0.523, 11.831], [-7.573, 4.016, 12.104], [-0.276, 2.777, 12.153], [-5.369, 5.586, 12.315], [-0.445, 6.535, 12.387], [-5.451, 2.59, 12.671], [-1.826, 0.968, 12.801], [-4.666, 6.893, 12.93], [-8.63, 3.153, 13.006], [-1.78, 4.685, 13.173], [-7.879, 6.387, 13.257], [-3.192, 2.81, 13.58], [-7.91, 1.86, 13.626], [-3.319, 6.544, 13.806], [-5.786, 0.286, 13.753], [-9.182, 4.255, 14.096], [-5.74, 3.202, 14.98], [-9.02, 7.224, 15.275], [-1.622, 1.137, 15.408], [-7.005, 5.616, 15.467], [-1.827, 4.686, 15.576], [-6.834, 1.159, 15.939], [-3.328, 2.844, 16.027], [-6.134, 4.397, 16.033], [-0.322, 0.611, 16.221], [-3.211, 6.606, 16.364], [-9.32, 4.836, 16.423], [-4.61, 0.939, 16.342], [-9.175, 1.742, 17.01], [-4.697, 4.841, 16.606], [-7.106, 3.571, 17.076], [-0.897, 6.877, 17.198], [-7.17, 3.612, 19.225], [-6.29, 8.304, 19.327], [-5.38, 5.657, 19.347], [-9.846, 4.269, 19.37], [-8.98, 1.585, 19.214], [-8.031, 6.291, 19.329], [-12.467, 4.865, 19.34], [-11.647, 2.298, 19.321], [-10.732, 6.962, 19.281], [-14.229, 2.89, 19.359], [-13.392, 7.725, 19.354], [-6.923, 5.153, 21.473], [-6.056, 2.474, 21.479], [-5.165, 7.199, 21.513], [-9.569, 5.872, 21.483], [-8.665, 3.116, 21.453], [-7.823, 7.924, 21.455], [-12.209, 6.544, 21.461], [-11.318, 3.808, 21.534], [-10.446, 8.558, 21.446], [-13.972, 4.498, 21.508], [-13.096, 1.792, 21.526], [-6.66, 6.756, 23.643], [-5.778, 4.042, 23.643], [-4.895, 1.328, 23.643], [-9.307, 7.434, 23.643], [-8.424, 4.721, 23.643], [-7.542, 2.007, 23.643], [-11.953, 8.113, 23.643], [-11.071, 5.399, 23.643], [-10.189, 2.685, 23.643], [-13.718, 6.078, 23.643], [-12.836, 3.364, 23.643], [-7.248, 3.59, 25.856], [-6.366, 8.339, 25.856], [-5.484, 5.625, 25.856], [-9.895, 4.268, 25.856], [-9.012, 1.554, 25.856], [-8.13, 6.304, 25.856], [-12.542, 4.947, 25.856], [-11.659, 2.233, 25.856], [-10.777, 6.982, 25.856], [-14.306, 2.911, 25.856], [-13.424, 7.66, 25.856]]}, "structure_relaxed_by_DFT": {"cell_angstrom": [[0.0, 7.463, 0.0], [-9.705, 0.0, 0.0], [0.0, 0.0, 31.356]], "elements": ["O", "O", "O", "O", "O", "La", "La", "Si", "Si", "La", "La", "O", "O", "O", "O", "O", "O", "O", "O", "O", "O", "La", "La", "Si", "Si", "La", "La", "O", "O", "O", "O", "O", "O", "O", "O", "O", "O", "La", "La", "Si", "Si", "La", "La", "O", "O", "O", "O", "O", "O", "O", "O", "O", "O", "La", "La", "Si", "Si", "La", "La", "O", "O", "O", "O", "O", "Ir", "Ir", "Ir", "Ir", "Ir", "Ir", "Ir", "Ir", "Ir", "Ir", "Ir", "Ir", "Ir", "Ir", "Ir", "Ir", "Ir", "Ir", "Ir", "Ir", "Ir", "Ir", "Ir", "Ir", "Ir", "Ir", "Ir", "Ir", "Ir", "Ir", "Ir", "Ir", "Ir", "Ir", "Ir", "Ir", "Ir", "Ir", "Ir", "Ir", "Ir", "Ir", "Ir", "Ir"], "positions_angstrom": [[-1.15, 0.616, 5.5], [-4.599, 3.894, 5.762], [-7.136, 2.738, 5.928], [-2.465, 5.598, 6.047], [-7.154, 6.542, 6.165], [-2.511, 2.685, 6.361], [-8.574, 0.905, 6.425], [-1.699, 6.926, 6.542], [-5.698, 3.066, 6.633], [-8.412, 4.7, 6.858], [-4.842, 6.151, 6.825], [-0.263, 2.878, 7.126], [-4.922, 1.775, 7.206], [-0.341, 6.518, 7.402], [-2.771, 0.322, 7.454], [-6.142, 4.211, 7.765], [-2.663, 3.203, 8.635], [-6.057, 7.144, 8.937], [-8.469, 0.986, 8.927], [-3.936, 5.603, 9.116], [-8.627, 4.664, 9.195], [-3.975, 1.092, 9.443], [-0.358, 2.798, 9.576], [-3.194, 4.318, 9.734], [-7.126, 0.577, 9.789], [-0.274, 6.537, 9.946], [-6.35, 4.889, 10.086], [-1.666, 0.945, 10.34], [-6.379, 1.868, 10.385], [-1.83, 4.703, 10.556], [-4.241, 3.455, 10.637], [-7.688, 6.955, 10.896], [-4.106, 0.507, 11.837], [-7.558, 4.005, 12.11], [-0.258, 2.746, 12.159], [-5.397, 5.571, 12.341], [-0.442, 6.536, 12.389], [-5.45, 2.574, 12.664], [-1.833, 0.95, 12.776], [-4.669, 6.876, 12.932], [-8.614, 3.139, 13.008], [-1.76, 4.665, 13.135], [-7.855, 6.363, 13.243], [-3.184, 2.806, 13.572], [-7.867, 1.87, 13.652], [-3.316, 6.511, 13.8], [-5.778, 0.277, 13.769], [-9.176, 4.25, 14.087], [-5.676, 3.238, 15.021], [-9.001, 7.224, 15.269], [-1.611, 1.14, 15.398], [-6.993, 5.625, 15.487], [-1.835, 4.672, 15.556], [-6.817, 1.155, 15.942], [-3.332, 2.842, 15.984], [-6.133, 4.409, 16.074], [-0.308, 0.61, 16.202], [-3.189, 6.581, 16.314], [-9.31, 4.843, 16.396], [-4.578, 0.914, 16.322], [-9.154, 1.73, 17.007], [-4.749, 4.868, 16.779], [-7.145, 3.557, 17.072], [-0.9, 6.88, 17.185], [-7.154, 3.602, 19.188], [-6.273, 8.299, 19.272], [-5.364, 5.658, 19.256], [-9.84, 4.268, 19.314], [-8.965, 1.572, 19.173], [-8.022, 6.301, 19.277], [-12.44, 4.85, 19.297], [-11.629, 2.295, 19.274], [-10.713, 6.939, 19.241], [-14.207, 2.862, 19.305], [-13.394, 7.759, 19.285], [-6.919, 5.135, 21.4], [-6.052, 2.482, 21.408], [-5.153, 7.162, 21.436], [-9.566, 5.882, 21.416], [-8.666, 3.102, 21.393], [-7.821, 7.932, 21.393], [-12.212, 6.53, 21.394], [-11.318, 3.808, 21.476], [-10.443, 8.544, 21.38], [-13.977, 4.501, 21.436], [-13.088, 1.779, 21.469], [-6.659, 6.751, 23.574], [-5.777, 4.037, 23.574], [-4.895, 1.323, 23.574], [-9.306, 7.429, 23.574], [-8.424, 4.716, 23.574], [-7.542, 2.002, 23.574], [-11.953, 8.108, 23.574], [-11.071, 5.394, 23.574], [-10.188, 2.68, 23.574], [-13.717, 6.072, 23.574], [-12.835, 3.359, 23.574], [-7.248, 3.585, 25.788], [-6.365, 8.334, 25.788], [-5.483, 5.62, 25.788], [-9.894, 4.263, 25.788], [-9.012, 1.549, 25.788], [-8.13, 6.299, 25.788], [-12.541, 4.942, 25.788], [-11.659, 2.228, 25.788], [-10.777, 6.977, 25.788], [-14.306, 2.906, 25.788], [-13.423, 7.656, 25.788]]}, "run_times": ["search of a film's placings with PET-MAD (108 atoms): 93 s on 16 vCPUs (AMD EPYC).", "r²SCAN+rVV10 relaxation of a slab, 5 runs (44 to 108 atoms): 52 to 458 s each on 16 vCPUs (AMD EPYC).", "r²SCAN+rVV10 levels of a slab (108 atoms): 121 s on 16 vCPUs (AMD EPYC)."]}